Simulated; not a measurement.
{"formula": "HfMn6Ga2Sn4", "space_group": "P6/mmm", "property": "magnetocrystalline anisotropy and orbital moments", "method": {"name": "r²SCAN with spin–orbit coupling, in the projected form, by second variation, summed by tetrahedra, without the spins' canting", "program": "dft", "known_error": "On 20 ferromagnetic metals in our tests, given their measured structures and orders, it had the measured easy direction for 16 and the anisotropy constant within a factor of two for 10, but another order can reverse its sign. r²SCAN has no unique form for spins that can tilt. On 60 random magnets with small cells, in the DFT code but with smearing, older PAW data and coarser k-meshes, the spin–orbit part in its multicollinear form, which we trust less, differed from the projected form's by a median of 21%, and had the other sign for 6."}, "notes": ["With so heavy an element, second variation can be a third off a self-consistent result.", "The anisotropy is for 0 K, and includes the dipolar energy. We haven't tested the orbital moments against measurements.", "An element's sites are numbered as they come in the structure.", "The remaining notes are on the crystal's structure and ground state.", "r²SCAN puts grey tin, the reference for Sn, about 0.1 eV per atom too far below white tin, the metal (against the real difference in Mehl et al., arXiv:2010.07168). So a metal's formation energy can be about 0.1 eV too high for each Sn atom, as our fit to measured intermetallics also finds, with a wide scatter. That changes its energy above the hull only where elemental Sn is a competing phase.", "r²SCAN can give a metal moments that are too large, or that the real one lacks, and can choose the wrong order.", "r²SCAN's large moments on Mn made several metals' volumes over 5% too large in our tests."], "values": {"anisotropy_constant_MJ_per_m3": -1.5, "anisotropy_energy_meV_per_magnetic_atom": -0.36, "easy_plane_at_right_angles_to": "c", "direction_is_clear_of_the_k_point_error": true, "field_that_turns_it_out_of_the_plane_T": 3.6, "spin_magnetisation_T": 1.04, "orbital_moments_μB": {"spins along c": {"Hf": -0.052, "Mn": 0.017, "Ga": 0.001, "Sn2": 0.0}, "spins along a": {"Hf": -0.048, "Mn": 0.021, "Ga": -0.004, "Sn2": -0.003}}}, "structure": {"cell": {"a": 5.502, "c": 8.827}, "sites": [["Hf", "1a", 0, 0, 0], ["Mn", "6i", 0.5, 0, 0.2292], ["Ga", "2c", "1/3", "2/3", 0], ["Sn", "2d", "1/3", "2/3", 0.5], ["Sn", "2e", 0, 0, 0.3304]], "relaxed_in": "r²SCAN", "starting_structure": "a calculated one, made by putting other elements into a structure from the Materials Project or the Crystallography Open Database and relaxing it with the learned potential PET-OMat"}, "ground_state": {"method": "r²SCAN", "program": "dft", "energy_above_hull_meV_per_atom": 20, "magnetic_order": "ferromagnetic"}, "notes_on_the_results": {"notes": ["Spin–orbit coupling is added to the collinear state by second variation. In r²SCAN the spin moments within atomic spheres are Hf −0.40, Mn 3.62, Ga −0.12, Sn1 −0.10, Sn2 −0.14 μB. The magnetic atoms are taken to be those of Mn.", "The spins lie in the plane at right angles to c. Along c they cost 0.360 meV per magnetic atom more, so K = −1.50 MJ/m³, to within about 0.05 from the k-points and how they are summed.", "In meV per magnetic atom, the energy along a less that along c is made of −0.281 from spin–orbit coupling in second variation with smearing, +0.010 from removing the smearing and −0.089 from the dipolar fields between the atoms (without a sample's shape). Half the change in each element's spin–orbit energy is Hf −0.194, Mn −0.030, Ga +0.011, Sn −0.079. That splits what two elements cause together equally between them, and would add up to the first part if second order were exact.", "Orbital moments are means over a site's atoms, projected on orthogonalised (Löwdin) atomic orbitals, in second variation, and positive where parallel to the atom's spin.", "As a magnet it has no easy axis, and so no magnetic hardness.", "The dipolar part is summed over the spin density of the run without spin–orbit coupling. It leaves out each atom's field on itself, taking an atom to be all the points that lie nearest to it. With touching spheres as the atoms, it would be −0.088 meV per magnetic atom, in place of −0.089.", "In its projected form, r²SCAN sees the spin density only along the direction that is being tested, so a tilt of the spins away from that direction has no exchange field. Symmetry lets the spins cant when they lie along some of these directions. The projected form leaves out the energy of that canting, which can exceed the whole anisotropy, and reverse its sign.", "The finest k-mesh has 1,960 points. The directions' energies are summed on it by tetrahedra, which have no smearing but converge more slowly with the k-mesh. The density, the spin and orbital moments and the elements' shares have a Gaussian smearing of 0.1 eV. The PAW data and the cutoff, of 528 eV, are the defaults of the DFT code."]}, "run_times": {"this_property": ["r²SCAN single point (13 atoms, 245 k-points, spin-polarised): 54 s on 4 vCPUs (Intel Xeon).", "NumPy and SciPy, dipolar sum over the spin density: 17 s on 4 vCPUs (Intel Xeon).", "r²SCAN single point with force-theorem magnetic anisotropy, continued from the converged state (13 atoms, 245 k-points, 1,960-point k-mesh for the non-self-consistent bands, spin-polarised): 7.8 min on 4 vCPUs (Intel Xeon).", "Together these used 36 vCPU-minutes."]}}